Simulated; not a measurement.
{"formula": "Mg4ZnSe5", "space_group": "R3m", "property": "point defect", "of": {"defect": "Al on Mg's site", "site": ["Mg", "3a", 0, 0, 0.4011]}, "method": {"name": "r²SCAN+rVV10 supercell at one k-point, searched from several starting structures in PBEsol, corrected for its size, and set against HSE06's band edges", "program": "VASP 6.6.1, with our DFT code for the band edges and the permittivity, and pydefect 0.10.1 for the correction", "known_error": "Twenty donors' levels were 0.15 eV from measured ones on average, but the seven deeper than 0.1 eV were 0.4 off and the worst 1.4; formation energies were 0.5 eV off for Schottky and Frenkel pairs, nearly all in halides, and a like calculation of neutral oxygen vacancies was 0.8 eV off."}, "notes": ["Charges from +1 to −1 were calculated, in a supercell of 70 atoms whose images lie 11.0 Å apart. There, at one mean-value k-point, away from Γ, VASP relaxed 14 defect structures with PBEsol, and then, with r²SCAN+rVV10, the best at each charge that the defect held. A relaxation stops, often at its first step in the second functional, once it is predicted to gain under 4 meV more in the first or 8 meV in the second, and that gain is counted. One that runs out of steps may have up to 50 meV left. The size correction (after Kumagai and Oba) uses a static permittivity of 7.0 to 7.3 by axis. Of three sites it is on the one that is lowest at a charge of +1, by 0.03 and 0.06 eV in PBEsol. Its other charges were started only there, and on another site its levels may differ. Of the four sites that Mg has, only three were calculated.", "The remaining notes are on the crystal's structure and ground state.", "The gap in r²SCAN+rVV10 is typically 20 to 30% too narrow, by our tests."], "caution": "Some of these results are doubtful; see the notes after them.", "structure": {"cell": {"a": 4.146, "c": 50.966}, "sites": [["Mg", "3a", 0, 0, 0], ["Mg", "3a", 0, 0, 0.1979], ["Mg", "3a", 0, 0, 0.4011], ["Mg", "3a", 0, 0, 0.5989], ["Zn", "3a", 0, 0, 0.7994], ["Se", "3a", 0, 0, 0.1475], ["Se", "3a", 0, 0, 0.3508], ["Se", "3a", 0, 0, 0.5486], ["Se", "3a", 0, 0, 0.7514], ["Se", "3a", 0, 0, 0.9497]], "relaxed_in": "r²SCAN+rVV10", "starting_structure": "a calculated one from the Alexandria database"}, "values": {"host_band_gap_eV": 3.05, "stable_charges": [1, 0], "transition_levels": [{"charges": "+1/0", "above_valence_band_eV": 2.99, "below_conduction_band_eV": 0.05, "kind": "shallow donor"}], "formation_energy_with_fermi_level_at_valence_band_top_eV": {"+1": -2.01, "0": 0.98, "-1": 4.67}, "formation_energy_with_fermi_level_in_mid_gap_eV": -0.49, "growth_for_these_energies": {"favours_the_defect": "most", "chemical_potentials_from_elements_at_0_K_eV": {"Al": -0.1, "Mg": -1.29}, "in_equilibrium_with": ["the phases into which the crystal would decompose, in its place", "elemental Zn", "solid MgSe from the Materials Project", "solid ZnSe from the Materials Project", "solid ZnAl₂Se₄ from the Materials Project"]}}, "ground_state": {"method": "r²SCAN+rVV10", "program": "our DFT code", "energy_above_hull_meV_per_atom": 30, "magnetic_order": "none"}, "notes_on_the_results": {"notes": ["Aligned by the mean electrostatic potential, HSE06's valence-band top lies 0.35 eV below r²SCAN+rVV10's, and its conduction-band bottom 0.17 eV above r²SCAN+rVV10's, whose gap is 2.53 eV with the supercell's settings. Unless it is said below, a deep level stays put while those edges move, so its depth changes by that edge's shift.", "The level (+1/0) is shallow: no deeper state of its electron was found by a search that began in PBEsol, and a hydrogen-like model with a calculated band mass of 0.21 free-electron masses binds it by roughly 0.054 eV. No negative state was found to be stable in the gap (though the crossing (+1/−1) lies only 0.29 eV inside the conduction band).", "At a charge of +1, it has 4 Se at 2.41 Å, where Mg had 4 Se at 2.55 Å.", "At a charge of −1 it or the atoms near it can rearrange, but the best such structure that was found misses being stable by 0.64 eV where it comes nearest: it has 3 Se at 2.49 to 2.52 Å and 3 Mg at 2.95 Å, where Mg had 4 Se at 2.55 Å (of which 1 Se is now 3.68 Å away), and lies 1.4 Å off the site.", "These energies put the crystal 30 meV per atom above its competing phases of other formulas, which is within the functional's error, so it is taken as level with them, which narrows the chemical potentials' range or fixes them.", "With the Fermi level less than 2.01 eV above the valence-band top its energy is below zero, so it would form until it had pushed the Fermi level back.", "Only the nearest neighbours are listed, so longer bonds may be left out. HSE06 often makes so wide a gap too narrow, by a few tenths of an eV or, in the widest, by over 2 eV, so levels may lie further from one edge or both than is given, and one just inside the true gap may be missed. The edges' error also passes into the formation energies of charged states, and of those with a shallow or localised carrier."]}, "run_times": {"this_property": ["Our DFT code, r²SCAN single point, 2 runs (10 atoms): 6 s (49 k-points) and 10 s (196 k-points) on 4 vCPUs (AMD EPYC 9R45).", "Our DFT code, r²SCAN single point with band energies, 3 runs (10 atoms): from 6 s (49 k-points, bands at 3 k-points) to 13 s (49 k-points, bands at 28 k-points) on 4 vCPUs, summing to 28 s.", "Our DFT code, HSE06 single point (10 atoms, 49 k-points): 31 s on 16 vCPUs (Intel Xeon).", "Our DFT code, r²SCAN DFPT Γ-point phonons, permittivity and Born charges with their ground state (10 atoms, 100 k-points, further k-points of its own for the field's response): 3.6 min on 4 vCPUs (Intel Xeon).", "pydefect, finite-size charge corrections, 16 runs: 2 to 3 s each on 4 vCPUs (AMD EPYC), summing to 37 s.", "Its runs, timed or not, include those on the perfect crystal, and any on an element, but not those behind its hull of competing phases."]}}